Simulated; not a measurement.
{"formula": "TlAgPuCl6", "space_group": "P-31c", "property": "orbital make-up of the electronic states", "method": {"name": "r²SCAN+U (U = 1 eV on Pu), with Löwdin's projections of the states", "program": "dft", "known_error": "We haven't tested it with a U on an f shell, and without a U another choice of orbitals often changes a share by 10 to 60% of itself, and typically moves a centre by 0.1 eV, or by 0.3 for an early metal's d and 0.7 for a metal's p."}, "notes": ["The DFT code projects the states on free atoms' orbitals, made orthogonal by Löwdin's method, and our own script averages over energy, so counts and shares are approximate.", "A shell's centre is the mean energy of the middle 80% of its filled states, over all its element's atoms, and its marks are the means around their 10% and 90% points. Its count includes its share of the bonds, so a formally empty shell has one too.", "Energies are from the valence-band top, and states are counted down to −12 eV, or −17 for Tl 6s, Tl 6p, Pu 6d and Cl 3p. A shell may have gaps between its marks, so its centre is a mean and needn't be a level. Weight in a distant band can pull a mark far out, and the centre too.", "The U lowers the filled states of the shell that it acts on and raises the empty ones, so these figures depend on its size.", "In reality the 5f states of Pu are much changed by spin–orbit coupling and by correlation, which are left out, so their figures are only a rough guide.", "The shares of the highest filled and the lowest empty state are means over any states that are degenerate with them. Those within 0.3 eV can differ, since a flatter band nearby can outweigh that state.", "The rest of the states lies in shells that aren't named, such as most elements' outer s, or in no orbital, as between the atoms. Most metals' empty p shells aren't projected on, so their neighbours' counts and shares take in part of that weight.", "The d shell of Pu is wide enough to take in part of the neighbours' states, so its weight in the filled states can be too high.", "These states are calculated without spin–orbit coupling, which would split Tl 6p.", "The remaining notes are on the crystal's structure and ground state.", "r²SCAN+U can choose the wrong magnetic order, or give one to a crystal that really has none."], "caution": "The crystal's structure or ground state is in some doubt; see the notes after the results.", "values": {"filled_shells": {"Tl 6s": {"electrons_per_atom": 1.9, "centre_eV": -3.36, "lower_mark_eV": -4.7, "upper_mark_eV": -0.9}, "Tl 6p": {"electrons_per_atom": 0.6, "centre_eV": null, "lower_mark_eV": null, "upper_mark_eV": -1.4}, "Ag 4d": {"electrons_per_atom": 9.9, "centre_eV": -1.58, "lower_mark_eV": -3.2, "upper_mark_eV": -0.2}, "Pu 6d": {"electrons_per_atom": 2.2, "centre_eV": null, "lower_mark_eV": null, "upper_mark_eV": -2.2}, "Pu 5f": {"electrons_per_atom": 4.8, "centre_eV": -2.41, "lower_mark_eV": -3.2, "upper_mark_eV": -1.2}, "Cl 3p": {"electrons_per_atom": 5.4, "centre_eV": -2.46, "lower_mark_eV": -3.6, "upper_mark_eV": -1.0}}, "shares_within_0.3_eV_of_the_valence_band_top_percent": {"Ag 4d": 50, "Cl 3p": 44, "Pu 5f": 2, "Tl 6s": 1, "Tl 6p": 1, "Pu 6d": 1, "the rest": 1}, "shares_within_0.3_eV_of_the_conduction_band_bottom_percent": {"Pu 5f": 83, "Cl 3p": 14, "Ag 4d": 1, "the rest": 2}, "shares_of_the_highest_filled_state_percent": {"Cl 3p": 47, "Ag 4d": 40, "Tl 6s": 6, "Pu 5f": 6, "the rest": 1}, "shares_of_the_lowest_empty_state_percent": {"Pu 5f": 90, "Cl 3p": 7, "Ag 4d": 1, "the rest": 1}}, "structure": {"cell": {"a": 6.911, "c": 14.001}, "sites": [["Tl", "2b", 0, 0, 0], ["Ag", "2c", "1/3", "2/3", 0.25], ["Pu", "2d", "2/3", "1/3", 0.25], ["Cl", "12i", 0.0146, 0.3669, 0.642]], "relaxed_in": "r²SCAN+U (U = 1 eV on Pu)", "starting_structure": "a calculated one from the Alexandria database"}, "ground_state": {"method": "r²SCAN+U", "program": "dft", "energy_above_hull_meV_per_atom": 20, "magnetic_order": "antiferromagnetic", "kind_of_order_is_decided_in_this_method": false}, "notes_on_the_results": {"notes": ["Part of Tl 6p lies far down, among the s bands, which pull its lower mark down to −14.6 eV, and can pull its centre too, which comes out at −5.14 eV, so neither is given as a value.", "Part of Pu 6d lies far down, among the s bands, which pull its lower mark down to −14.7 eV, and can pull its centre too, which comes out at −5.71 eV, so neither is given as a value.", "The remaining notes are on the crystal's structure and ground state.", "The ground state's moments on plutonium are the spins alone, without the orbital moments that spin–orbit coupling brings. The real moments on plutonium, and their order, may be quite different, or they may vanish.", "The magnetic order is undecided, since the lowest states are too close to rank with confidence.", "An order of the f orbitals strains the crystal by up to 1.4% and shifts atoms by up to 0.04 Å, which is averaged out in the structure that is given.", "The electrons with a U may settle in several states, and this is the lowest that a search found in this cell. An order of f orbitals can distort a crystal far more here than it really does."]}, "run_times": {"this_property": ["r²SCAN+U single point with density of states (18 atoms, 75 k-points, 324-point k-mesh for the density of states, spin-polarised): 9.8 min on 16 vCPUs (Intel Xeon)."]}}